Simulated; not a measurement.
{"material": "amorphous SiO₂/largely crystalline HfO₂ with an oxide layer of 50% Al and 50% Ge", "family": "dipole layers between amorphous silica and largely crystalline hafnia", "design": {"dopant": "Ge", "codopant": "Al", "share": 50}, "added_cations_1e14_per_cm2": {"Al": 3.63, "Ge": 3.63}, "method": "Learned potentials made this structure. NEP89 quenched the two films, and PET-MAD relaxed them, and then, with every mass set to 25 u, melted the middle of the stack at 5000 K, held it at 3200 K for 4.5 ps, cooled it to 1400 K in 9 ps and then to 100 K, and relaxed it. r²SCAN at 500 eV (PAW, Γ point, dipole correction) then relaxed it for up to 12 steps, towards 0.12 eV/Å. Atoms tagged 0 stayed where the potentials put them, and those tagged 2 moved as one body. The undoped stacks' and crystalline oxides' values were calculated beforehand in the DFT code, with the same PAW files. A threshold shift is the vacuum step of a blank, which is the same stack with a layer of HfO₂, less this stack's.", "check_against_measurements": "This method missed its check: for six elements, differences between mean shifts were 0.32 V off, where 0.25 was allowed and predicting no change gives 0.44. That supports a large change's direction, and not its size. The other quantities are unchecked. Measured with Al alone, in other stacks: +40 mV for each 10¹⁴/cm² (Suarez-Segovia et al., IEEE Electron Device Letters), and +0.12 V for 0.56 nm of its oxide (Zheng et al., IEEE Transactions on Electron Devices, 2022). No measured shift was compared for Ge.", "limits": "There is no silicon channel, gate metal or fixed charge, and the layer was put at the interface by hand. The potentials have no explicit long-range electrostatics. PET-MAD's energies favour large dipoles more than r²SCAN's do, so it probably exaggerates differences between layers. The slab's free faces can set its gap. The melt's height is fixed by an assumed volume for each oxide, which the added thickness mostly repeats.", "note": "This is one small glass. Its step scatters from glass to glass by 0.6 to 1.2 V, depending on the layer, so only the mean of many is a prediction. A state's shares are as the DFT code divides it among the atoms, and another division would give other shares.", "zero_of_the_shifts": "The blank only adds HfO₂ to HfO₂, which should shift nothing, yet its vacuum step lies 0.26 ± 0.05 V from that of the stack with no layer, for an unknown cause. So the zero of these shifts is unsure by about that much, and those from the blank were mostly more negative than the measured ones.", "threshold_shift_of_all_cells_V": {"mean": 0.237, "standard_error": 0.084, "cells": 124, "mean_from_the_stack_with_no_layer": 0.502}, "r2SCAN": {"vacuum_step_hafnia_less_silica_eV": -1.312, "slab_gap_eV": 4.036, "highest_filled_state_shares": {"O": 0.94, "Si": 0.0, "Hf": 0.06, "Ge": 0.0, "Al": 0.0}, "lowest_empty_state_shares": {"O": 0.41, "Si": 0.0, "Hf": 0.57, "Ge": 0.01, "Al": 0.0}, "threshold_shift_V": -0.365, "largest_force_left_eV_per_angstrom": 0.093, "dopants": {"Al": {"effective_coordination_number": 4.46, "oxygen_bond_angstrom": 1.827, "share_of_its_oxygens_on_Si": 0.35, "share_of_its_oxygens_on_Hf": 0.59}, "Ge": {"effective_coordination_number": 3.95, "oxygen_bond_angstrom": 1.756, "share_of_its_oxygens_on_Si": 0.2, "share_of_its_oxygens_on_Hf": 0.53}}, "Si_O_Si_bridges": 43, "oxygens_on_one_Si": 10, "O_O_bonds": 0}, "structure_from_the_learned_potentials": {"cell_angstrom": [10.5, 10.5, 29.0], "elements": "O O O O Si O O Si Si Si O O Si O O O O Si Si O O O O O Si Si O Si O O O O O Si Si Si O Si Si Si Si O O O O O O Si O O O O O O O O O O Si Si Si O O Si O O Si O O O Si O O O Hf O O Hf O O O Hf O O Hf O Hf Hf O O O O Hf Hf Hf O O O Hf Hf O O O O O O O Hf Hf Hf Hf O O Hf Hf O O O O Hf O O Hf Hf O Hf O Hf O O O Hf O O O O O O Hf O O O O O O O O O O Ge O Al O O Al O Ge Ge O Ge O Al O O O Al", "tags": "0100101111100111011011101001101010000000011100100110101000010000011011102121121212222122211211122112222222111111122211111211211212121212222212111111111111111111111111", "positions_angstrom": [[6.782, 2.084, 7.615], [8.668, 8.703, 10.868], [2.41, 1.189, 8.413], [6.141, 0.869, 5.376], [0.821, 7.272, 12.141], [6.708, 7.78, 6.644], [4.806, 7.605, 12.029], [9.616, 9.814, 11.554], [10.068, 5.41, 9.896], [4.934, 7.803, 10.408], [4.316, 5.043, 12.547], [4.824, 8.987, 5.497], [7.979, 6.825, 7.062], [5.175, 2.473, 12.169], [4.504, 6.362, 9.794], [0.547, 6.428, 10.743], [10.348, 5.186, 8.298], [3.137, 10.448, 9.565], [8.036, 7.588, 9.925], [9.706, 1.882, 8.018], [0.418, 8.869, 11.959], [6.385, 5.682, 15.819], [8.562, 6.092, 10.422], [5.014, 4.557, 7.813], [5.061, 1.123, 11.29], [10.426, 5.354, 6.682], [1.465, 5.712, 6.23], [0.287, 6.403, 15.051], [1.942, 9.383, 9.539], [2.702, 5.34, 8.508], [9.757, 4.012, 10.606], [10.083, 3.88, 6.126], [9.046, 4.049, 13.247], [9.359, 0.531, 8.852], [7.016, 2.098, 6.003], [4.957, 0.007, 6.104], [5.346, 5.989, 5.554], [6.513, 0.741, 8.473], [1.21, 9.049, 8.136], [5.143, 7.518, 6.164], [9.977, 2.309, 6.472], [6.483, 7.864, 9.977], [8.98, 0.044, 12.853], [0.019, 6.67, 13.442], [9.336, 6.486, 6.187], [7.905, 10.429, 8.491], [4.305, 9.208, 9.822], [2.366, 6.455, 7.381], [0.948, 1.643, 6.137], [5.426, 10.43, 12.304], [6.045, 1.112, 9.979], [7.331, 5.355, 7.252], [3.643, 5.915, 17.197], [8.602, 1.874, 5.663], [4.337, 3.8, 10.246], [1.222, 7.476, 7.926], [6.362, 3.542, 5.603], [3.753, 7.246, 7.027], [2.174, 0.802, 6.817], [3.886, 6.582, 12.92], [5.979, 4.816, 6.532], [10.334, 9.829, 8.411], [5.356, 10.391, 7.702], [4.13, 4.898, 9.129], [1.809, 9.721, 6.789], [2.382, 7.037, 12.484], [5.181, 4.005, 11.653], [3.577, 0.885, 5.996], [9.663, 0.561, 10.47], [3.962, 6.568, 14.552], [8.482, 0.154, 14.394], [8.545, 7.534, 8.382], [7.582, 5.669, 21.798], [4.389, 1.326, 14.612], [2.331, 6.788, 22.094], [7.623, 5.59, 18.328], [2.274, 1.912, 19.979], [9.333, 1.536, 22.096], [6.17, 9.408, 19.429], [7.58, 8.195, 21.606], [0.901, 4.85, 15.285], [4.081, 4.204, 23.194], [4.072, 2.947, 21.611], [5.831, 8.16, 23.557], [2.33, 1.539, 22.096], [7.778, 7.925, 17.382], [5.833, 6.786, 22.089], [4.08, 9.453, 23.192], [2.334, 5.354, 23.624], [7.92, 0.376, 17.308], [1.229, 2.767, 17.256], [0.578, 8.194, 21.608], [7.45, 7.708, 19.309], [9.232, 9.216, 17.143], [4.2, 2.418, 19.333], [5.834, 5.352, 23.618], [0.579, 2.945, 21.613], [3.969, 8.552, 17.636], [3.014, 8.559, 15.941], [5.832, 1.537, 22.094], [9.332, 2.909, 23.566], [2.328, 8.161, 23.564], [5.831, 0.101, 23.621], [2.332, 0.103, 23.622], [4.08, 0.422, 21.802], [7.58, 2.944, 21.61], [9.66, 4.103, 19.685], [7.694, 4.034, 19.625], [7.562, 0.535, 19.302], [0.433, 10.101, 19.589], [4.085, 8.86, 19.536], [3.713, 3.862, 15.734], [2.678, 7.213, 19.793], [0.581, 9.45, 23.193], [7.582, 9.449, 23.191], [9.332, 0.099, 23.622], [7.643, 2.52, 18.444], [0.961, 5.251, 17.926], [5.555, 6.897, 19.876], [9.916, 3.361, 14.805], [0.387, 8.339, 18.353], [7.582, 0.42, 21.804], [1.053, 3.472, 19.392], [3.913, 5.541, 19.22], [9.33, 8.158, 23.56], [0.688, 6.596, 19.31], [5.413, 4.143, 19.527], [7.583, 4.203, 23.191], [5.844, 1.446, 20.044], [9.33, 5.352, 23.62], [0.146, 0.366, 17.712], [0.582, 4.201, 23.197], [2.39, 9.88, 19.743], [5.83, 2.912, 23.562], [4.271, 1.537, 17.552], [0.582, 0.418, 21.803], [0.583, 5.667, 21.804], [2.33, 2.911, 23.568], [9.333, 6.786, 22.091], [4.073, 8.197, 21.608], [9.458, 1.168, 20.051], [4.08, 5.671, 21.803], [6.927, 10.233, 14.572], [9.279, 6.832, 20.015], [2.24, 10.351, 16.145], [9.315, 6.447, 15.823], [4.316, 9.104, 14.584], [3.528, 0.964, 10.739], [0.68, 1.812, 14.899], [5.273, 10.418, 14.051], [9.421, 9.662, 15.251], [2.199, 4.403, 16.808], [8.662, 3.873, 16.34], [6.711, 4.434, 11.498], [4.654, 5.488, 15.782], [2.127, 4.95, 20.216], [4.626, 2.317, 16.019], [1.16, 1.16, 16.447], [1.308, 7.488, 15.642], [7.935, 5.56, 16.562], [6.253, 2.799, 16.079], [8.422, 4.42, 11.674], [8.83, 9.377, 19.327], [8.57, 1.684, 15.036], [3.111, 3.816, 18.353], [7.745, 2.157, 16.644]]}, "structure_after_r2SCAN": {"cell_angstrom": [10.5, 10.5, 29.0], "elements": "O O O O Si O O Si Si Si O O Si O O O O Si Si O O O O O Si Si O Si O O O O O Si Si Si O Si Si Si Si O O O O O O Si O O O O O O O O O O Si Si Si O O Si O O Si O O O Si O O O Hf O O Hf O O O Hf O O Hf O Hf Hf O O O O Hf Hf Hf O O O Hf Hf O O O O O O O Hf Hf Hf Hf O O Hf Hf O O O O Hf O O Hf Hf O Hf O Hf O O O Hf O O O O O O Hf O O O O O O O O O O Ge O Al O O Al O Ge Ge O Ge O Al O O O Al", "tags": "0100101111100111011011101001101010000000011100100110101000010000011011102121121212222122211211122112222222111111122211111211211212121212222212111111111111111111111111", "positions_angstrom": [[6.782, 2.084, 7.615], [8.679, 8.712, 10.826], [2.41, 1.189, 8.413], [6.141, 0.869, 5.376], [0.779, 7.321, 12.026], [6.708, 7.78, 6.644], [4.779, 7.617, 11.976], [9.601, 9.841, 11.509], [10.044, 5.423, 9.874], [4.923, 7.823, 10.362], [4.281, 5.056, 12.501], [4.824, 8.987, 5.497], [7.979, 6.825, 7.062], [5.188, 2.482, 12.151], [4.518, 6.366, 9.764], [0.513, 6.5, 10.623], [10.348, 5.186, 8.298], [3.124, 10.462, 9.554], [8.023, 7.6, 9.912], [9.706, 1.882, 8.018], [0.414, 8.928, 11.914], [6.258, 5.641, 15.521], [8.53, 6.102, 10.42], [5.014, 4.557, 7.813], [5.055, 1.142, 11.26], [10.426, 5.354, 6.682], [1.465, 5.712, 6.23], [0.151, 6.387, 14.862], [1.933, 9.392, 9.541], [2.702, 5.34, 8.508], [9.733, 4.032, 10.582], [10.083, 3.88, 6.126], [8.98, 4.077, 13.173], [9.359, 0.531, 8.852], [7.016, 2.098, 6.003], [4.957, 0.007, 6.104], [5.346, 5.989, 5.554], [6.513, 0.741, 8.473], [1.21, 9.049, 8.136], [5.143, 7.518, 6.164], [9.977, 2.309, 6.472], [6.475, 7.889, 9.954], [8.86, 0.064, 12.738], [-0.078, 6.675, 13.257], [9.336, 6.486, 6.187], [7.905, 10.429, 8.491], [4.294, 9.218, 9.768], [2.366, 6.455, 7.381], [0.948, 1.643, 6.137], [5.444, 10.415, 12.211], [6.04, 1.151, 9.957], [7.331, 5.355, 7.252], [3.483, 5.898, 16.962], [8.602, 1.874, 5.663], [4.298, 3.788, 10.234], [1.222, 7.476, 7.926], [6.362, 3.542, 5.603], [3.753, 7.246, 7.027], [2.174, 0.802, 6.817], [3.819, 6.6, 12.815], [5.979, 4.816, 6.532], [10.334, 9.829, 8.411], [5.356, 10.391, 7.702], [4.13, 4.898, 9.129], [1.809, 9.721, 6.789], [2.336, 7.058, 12.34], [5.157, 4.009, 11.626], [3.577, 0.885, 5.996], [9.682, 0.597, 10.449], [3.799, 6.59, 14.441], [8.387, 0.145, 14.277], [8.545, 7.534, 8.382], [7.396, 5.742, 21.536], [4.244, 1.26, 14.426], [2.144, 6.861, 21.833], [7.428, 5.619, 18.035], [2.069, 1.927, 19.725], [9.146, 1.609, 21.834], [6.005, 9.468, 19.173], [7.394, 8.268, 21.344], [0.804, 4.854, 15.072], [3.894, 4.277, 22.933], [3.886, 3.02, 21.35], [5.644, 8.233, 23.296], [2.144, 1.612, 21.834], [7.627, 8.006, 17.148], [5.646, 6.859, 21.828], [3.893, 9.526, 22.931], [2.147, 5.427, 23.362], [7.823, 0.42, 17.106], [1.061, 2.77, 16.946], [0.391, 8.267, 21.346], [7.27, 7.77, 19.048], [9.132, 9.226, 16.965], [4.014, 2.44, 19.093], [5.647, 5.425, 23.356], [0.392, 3.018, 21.352], [3.842, 8.496, 17.411], [2.906, 8.477, 15.718], [5.645, 1.61, 21.832], [9.145, 2.982, 23.304], [2.142, 8.234, 23.302], [5.644, 0.174, 23.359], [2.145, 0.176, 23.36], [3.894, 0.495, 21.54], [7.394, 3.017, 21.348], [9.486, 4.198, 19.428], [7.51, 4.106, 19.377], [7.404, 0.583, 19.075], [0.303, 10.137, 19.381], [3.944, 8.878, 19.287], [3.593, 3.84, 15.514], [2.48, 7.222, 19.571], [0.394, 9.523, 22.931], [7.395, 9.522, 22.929], [9.145, 0.172, 23.361], [7.456, 2.576, 18.227], [0.804, 5.259, 17.673], [5.363, 6.951, 19.624], [9.871, 3.303, 14.662], [0.233, 8.345, 18.175], [7.395, 0.493, 21.542], [0.848, 3.471, 19.116], [3.711, 5.559, 18.992], [9.144, 8.231, 23.299], [0.484, 6.566, 19.08], [5.222, 4.181, 19.283], [7.396, 4.276, 22.929], [5.666, 1.499, 19.792], [9.143, 5.425, 23.358], [0.054, 0.384, 17.498], [0.395, 4.274, 22.935], [2.263, 9.908, 19.495], [5.643, 2.985, 23.3], [4.112, 1.556, 17.323], [0.395, 0.491, 21.541], [0.396, 5.74, 21.542], [2.143, 2.984, 23.306], [9.146, 6.858, 21.829], [3.886, 8.27, 21.346], [9.311, 1.246, 19.786], [3.893, 5.744, 21.541], [6.842, 10.22, 14.51], [9.065, 6.868, 19.761], [2.143, 10.281, 15.942], [9.166, 6.418, 15.594], [4.249, 9.05, 14.412], [3.519, 0.973, 10.729], [0.614, 1.729, 14.624], [5.205, 10.374, 13.941], [9.362, 9.649, 15.078], [2.057, 4.415, 16.565], [8.559, 3.848, 16.155], [6.667, 4.472, 11.422], [4.528, 5.451, 15.583], [1.92, 4.941, 19.963], [4.504, 2.301, 15.786], [1.073, 1.108, 16.193], [1.145, 7.481, 15.473], [7.794, 5.499, 16.289], [6.135, 2.768, 15.82], [8.372, 4.473, 11.606], [8.674, 9.426, 19.117], [8.498, 1.676, 14.884], [2.919, 3.822, 18.119], [7.625, 2.171, 16.445]]}, "run_times": ["melt and quench of 2 cells with the learned potential PET-MAD, 64 runs (166 atoms): 2,075 to 5,449 s each on 4 vCPUs (AMD EPYC, Intel Xeon).", "r²SCAN relaxation, 128 runs (166 atoms): 101 to 726 s each on 16 vCPUs (AMD EPYC, Intel Xeon).", "HSE06 single point, 4 runs (166 atoms): 355 to 490 s each on 16 vCPUs (AMD EPYC)."]}